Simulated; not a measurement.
{"formula": "Cu3PSe3S", "space_group": "Cm", "property": "surface energy and band edges", "of": {"face": "(1 1 0)", "terminations": ["Cu, with Se at 0.59 Å, Cu at 1.18 Å and S at 1.79 Å beneath it as cut", "Se, with Cu at 0.63 Å beneath it as cut"]}, "method": {"name": "r²SCAN on a slab", "program": "dft"}, "notes": ["The cut breaks 12.4 Cu–Se (2.39 to 2.45 Å) bonds per nm², for the two new faces together.", "The slab's two sides differ, so its energy and stress are their means, and any pair of numbers is in the order of the terminations.", "The slab is bare and stoichiometric. A learned potential (PET-OMat) chose its cut.", "The remaining notes are on the crystal's structure and ground state.", "r²SCAN puts Cu's and Ag's filled d levels too high, so such a compound's gap is typically 0.6 to 1.1 eV too narrow, and can close."], "caution": "Some of these results are doubtful; see the notes after them.", "values": {"mean_surface_energy_J_per_m2": null, "ionisation_energy_eV": null, "electron_affinity_eV": null}, "structure": {"cell": {"a": 7.631, "b": 7.695, "c": 6.525, "beta": 125.21}, "sites": [["Cu", "2a", 0, 0, 0], ["Cu", "4b", 0.0215, 0.2646, 0.5257], ["P", "2a", 0.5215, 0, 0.0083], ["Se", "2a", 0.1551, 0, 0.7593], ["Se", "4b", 0.1388, 0.2603, 0.2568], ["S", "2a", 0.6315, 0, 0.7748]], "relaxed_in": "r²SCAN", "starting_structure": "a calculated one from the Open Quantum Materials Database", "slab": {"atoms": 40, "thickness_A": 24.2, "surface_cell": {"a": 5.42, "b": 6.52, "gamma": 114.0}}}, "ground_state": {"method": "r²SCAN", "program": "dft", "energy_above_hull_meV_per_atom": 11, "magnetic_order": "none"}, "notes_on_the_results": {"notes": ["As cut, the slab seems to have an electric field inside, from a polar cut or from charge that passes between its sides, and it wasn't relaxed. Another termination of this face needn't have one. Such a field tilts a slab's levels, and makes its energy depend on its thickness. So its figures are unreliable, and none is given as a value.", "The remaining notes are on the crystal's structure and ground state.", "The crystal lies 11 meV per atom above another structure of this formula, one from our own calculations in space group Pmn2_1."], "on_the_method": {"known_error": "None applies, since it gives no value."}}, "run_times": {"this_property": ["The learned potential PET-OMat, first guess at the structure, which DFT may not use (8 atoms): 16 s on 4 vCPUs (AMD EPYC).", "The learned potential PET-OMat, screening and relaxations of candidate slabs, 3 runs (at most 128 atoms): from 45 s (1 face) to 2.8 min (14 faces) on 16 vCPUs, summing to 4.7 min.", "r²SCAN single point, 23 runs: from 22 s (16 atoms, 105 k-points) to 7.5 min (80 atoms, 48 k-points, cell with vacuum) on 16 vCPUs, summing to 46 min.", "r²SCAN single point, 5 runs: from 32 s (24 atoms, 9 k-points, cell with vacuum) to 79 s (16 atoms, 108 k-points) on 4 vCPUs (AMD EPYC), summing to 4.0 min.", "r²SCAN relaxation in a fixed cell, 10 runs (cell with vacuum): from 42 s (24 atoms, 16 k-points, 5 steps) to 5.8 min (80 atoms, 20 k-points, 6 steps) on 16 vCPUs (AMD EPYC), summing to 22 min.", "HSE06 single point with band energies (8 atoms, 100 k-points, bands at 3 k-points): 33 s on 16 vCPUs (AMD EPYC).", "r²SCAN single point with band energies, 2 runs (8 atoms, bands at 1 k-point): 13 s (100 k-points) and 24 s (128 k-points) on 4 vCPUs (AMD EPYC).", "r²SCAN single point with band energies, 2 runs (cell with vacuum): 1.7 min (32 atoms, 36 k-points, bands at 38 k-points) and 4.5 min (80 atoms, 15 k-points, bands at 17 k-points) on 16 vCPUs (AMD EPYC).", "HSE06 single point, 4 runs (cell with vacuum): from 6.9 min (24 atoms, 9 k-points) to 91 min (48 atoms, 6 k-points) on 16 vCPUs (AMD EPYC), summing to 3.4 h.", "Together these used 76 vCPU-hours.", "These runs were for 5 cuts of its faces together."]}}